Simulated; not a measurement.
{"material": "amorphous Ge₃₈As₂₁Se₄₁", "family": "selector and phase-change alloys", "design": {"base": "Se", "second": "As", "second_percent": 21, "third": "Ge", "third_percent": 38, "fourth": null, "fourth_percent": 0}, "nominal_atomic_percent": {"As": 21.0, "Ge": 38.0, "Se": 41.0}, "method": "A learned potential (a NEP) cooled 6 melts of about 100 atoms (starting temperature 1200 K) at 0.7 K/ps, under 0.3 GPa, and another, PET-MAD, annealed them. r²SCAN+rVV10 then relaxed each glass's atoms and volume at 0 K. The melts were cooled under a load, which was chosen to bring six trial glasses near their measured densities. So fast a quench leaves more disorder than a real glass has, and the composition may really crystallise or unmix. VASP then calculated the cells in r²SCAN+rVV10 at one k-point, without spin. A learned potential proposes how the ions follow a strain or a field, and directions in which it slides are pinned. That can leave one cell's modulus a fifth too high. The moduli are Voigt's averages, an upper bound. Neighbours are counted within 0.4 Å of the sum of their covalent radii but not across four-membered rings, and their means are over the atoms. The mean bond length averages each kind of bond's median. The formation energy is from the elements' crystals and molecules, with no correction. The electrons' responses are plain r²SCAN's. The spectrum is of independent electrons on a finer mesh, with the empty bands raised by HSE06's shift. Tauc's line is fitted where α is 100,000 to 400,000 per cm. The index is at 1550 nm, from that spectrum alone. The index leaves out the defects' absorption, below the Tauc gap or under 0.25 eV in r²SCAN. A nearly gapless cell's index can be a fifth from the others'.", "check_against_measurements": {"summary": "Against measurements on chalcogenide films and glasses, this method's mean error, and its root-mean-square error in a change, were: density 3% low and 4% (32 cases, and 1 with no value); Young's modulus 14% low and 20% (32 cases); index 7% high and 11% (18 cases); dielectric constant κ 4% high and 24% (8 cases, and 2 with no value); Tauc gap 22% low and 29% (27 cases). Over amorphous materials of all sorts, they were 1% high and 2% for 50 bond lengths, and 1% high and 13% for 53 coordination numbers. Between like materials the Tauc gap did no better than predicting no change. There were too few cases to judge dielectric constant κ. No formation energy or thermal conductivity was compared.", "properties": {"density": {"bar": "met", "least_change_taken_as_resolved": "10%"}, "Young's modulus": {"bar": "missed, with an error in a change of 20%, against a bar of 13% and 44% for predicting no change", "least_change_taken_as_resolved": "22%"}, "refractive index": {"bar": "missed, with an error in a change of 11%, against a bar of 3.5% and 22% for predicting no change", "least_change_taken_as_resolved": "13%"}, "mean bond length": {"bar": "missed, with an error in a change of 2.7% among films, against a bar of 2% and 22% for predicting no change", "least_change_taken_as_resolved": "4%"}, "mean coordination number": {"bar": "missed, with an error in a change of 13% (15% among films), against a bar of 10% and 69% for predicting no change", "least_change_taken_as_resolved": "17%"}}, "failed": {"Tauc gap, between like materials": "an error in a change of 29%, against a bar of 9% and 24% for predicting no change"}}, "remarks": ["Tauc's line is fitted to the cells' mean r²SCAN spectrum of independent electrons, raised by that much, where α is 100,000 to 400,000 cm⁻¹."], "density_g_per_cm3": {"mean": 4.732, "standard_error": 0.023, "cells": 6}, "youngs_modulus_gpa": {"mean": 32.166, "standard_error": 0.7, "cells": 6}, "refractive_index": {"mean": 3.462, "standard_error": 0.029, "cells": 4}, "static_dielectric_constant": {"mean": 15.339, "standard_error": 0.216, "cells": 2}, "tauc_gap_ev": {"mean": 0.906, "standard_error": 0.038, "cells": 4}, "mean_coordination": {"mean": 2.95, "standard_error": 0.013, "cells": 6}, "mean_bond_length_angstrom": {"mean": 2.451, "standard_error": 0.002, "cells": 6}, "formation_energy_ev_per_atom": {"mean": -0.082, "standard_error": 0.001, "cells": 6}, "neighbours": {"As": {"As": {"number": 1.206, "median_distance_angstrom": 2.486}, "Ge": {"number": 1.532, "median_distance_angstrom": 2.487}, "Se": {"number": 0.357, "median_distance_angstrom": 2.427}}, "Ge": {"As": {"number": 0.846, "median_distance_angstrom": 2.487}, "Ge": {"number": 0.649, "median_distance_angstrom": 2.521}, "Se": {"number": 2.18, "median_distance_angstrom": 2.424}}, "Se": {"As": {"number": 0.183, "median_distance_angstrom": 2.427}, "Ge": {"number": 2.02, "median_distance_angstrom": 2.424}}}, "spectrum": {"note": "Near and below the gap it includes the defect states that so fast a quench leaves.", "photon_energy_ev": [0.4, 0.9, 1.4, 1.9, 2.4, 2.9, 3.4, 3.9], "epsilon_2": [0.0, 1.579, 2.963, 5.118, 7.341, 8.985, 10.196, 11.369]}, "notes_on_the_results": {"remarks": ["Cell 1 gave no response to a field. Its ε∞ was very uneven or far too large, as a level in the gap can make it, and is left out.", "Cell 3 gave no response to a field. The electrons didn't reach self-consistency.", "HSE06's highest filled and lowest empty levels at Γ, which may be a defect's, lie 0.77, 1.15, 0.88, 0.78 eV apart in the cells. It puts the six levels on each side of the gap 0.37 eV further apart, on average, than r²SCAN does.", "The cells' own indices are 3.521, 3.384, 3.465, 3.477, and those cells' mean density is 4.706 g/cm³."]}, "run_times": ["melt and quench on a learned NEP in LAMMPS, and an anneal on PET-MAD-S 1.6, 6 runs (97 to 103 atoms): 1,003 to 1,729 s each on 4 vCPUs (AMD EPYC, Intel Xeon).", "r²SCAN+rVV10 relaxation in VASP, 6 runs (97 to 103 atoms): 553 to 1,016 s each on 16 vCPUs (AMD EPYC, Intel Xeon).", "r²SCAN response to a field in VASP, 3 runs (97 to 103 atoms): 1,576 to 3,043 s each on 16 vCPUs (AMD EPYC).", "r²SCAN+rVV10 force constants in VASP, 3 runs (97 to 103 atoms): 443 to 553 s each on 16 vCPUs (AMD EPYC, Intel Xeon).", "r²SCAN+rVV10 elastic constants in VASP, 6 runs (97 to 103 atoms): 730 to 1,078 s each on 16 vCPUs (AMD EPYC, Intel Xeon).", "HSE06 levels in VASP, 4 runs (97 to 103 atoms): 123 to 230 s each on 16 vCPUs (AMD EPYC, Intel Xeon).", "r²SCAN optical spectrum in VASP, 4 runs (97 to 103 atoms): 349 to 695 s each on 16 vCPUs (AMD EPYC, Intel Xeon).", "r²SCAN response to a field in VASP, with no result: 6,216 s on 16 vCPUs (AMD EPYC)."]}